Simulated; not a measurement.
{"material": "Si₀.₅₆₂₅Ge₀.₄₃₇₅/Si on Si(110)", "family": "junctions of silicon, germanium and tin", "design": {"substrate": "Si", "face": "110", "first": "Si0.5625Ge0.4375", "second": "Si"}, "junction": "Si₀.₅₆₂₅Ge₀.₄₃₇₅/Si on Si(110)", "substrate": "Si", "face": "110", "method": "VASP. Each layer is strained to the substrate's lattice and relaxed in r²SCAN+rVV10. Its band edges are HSE06's, plus the shift that spin–orbit coupling gives the valence edge in r²SCAN. A superlattice of the two, relaxed in r²SCAN, lines them up. An alloy's conduction edge is the centre of its lowest unfolded valley. Its valence edge comes from the centre of its cell's three top levels, split again by the standard three-band formula, with its parents' calculated splitting under this strain and the cell's own strength of spin–orbit coupling.", "check_against_measurements": {"summary": "Against 19 measured junctions on (001), the barrier for holes missed by 0.10 eV on average, which passed narrowly. Most were measured by only one laboratory each, 17 have pure silicon as one side, and only three differ in tin, by up to 10%. The four barriers for electrons all join silicon to alloys with at most 35% germanium, so those in germanium-rich or tin alloys are unchecked, as are junctions of germanium with its tin alloys, the (110) face and the gaps.", "properties": {"barrier for holes": {"bar": "met", "least_change_taken_as_resolved": "0.2 eV"}, "barrier for electrons": {"bar": "missed, with only four measured junctions against the six needed, though those were 0.05 eV off on average", "least_change_taken_as_resolved": "0.2 eV"}}}, "limits": "The atoms are at rest and the interfaces abrupt. Each layer is taken as coherent and uniform, whether or not it could be grown so. This method's gaps are mostly too small, by up to about 0.3 eV in cubic III–V compounds, 0.5 in cubic II–VI ones and 0.9 in ZnO, so it can close a narrow gap that is really open. Against the centre of the top levels in cells of 256 atoms, in r²SCAN without spin–orbit coupling, an alloy's valence edge was mostly within 0.04 eV, but up to 0.12 too low in alloys of very unlike anions, whose highest, partly localised level lay up to 0.18 above it. The small cell also mixes the valleys, so the conduction edge can lie 0.3 eV above the cell's lowest level, and is then uncertain by about 0.1.", "definition": "A barrier is the step in energy that a carrier meets in passing from the first layer into the second, as the mean of the superlattice's two interfaces. For electrons it is the second layer's conduction edge less the first's, and for holes the first layer's valence edge less the second's.", "barriers_eV": {"HSE06": {"electrons": -0.1, "holes": 0.448}, "HSE06 with spin–orbit coupling": {"electrons": -0.1, "holes": 0.471}}, "alignment_as_calculated": "of type II, with electrons in the second layer and holes in the first, whose edges lie 0.65 eV apart, though its smaller barrier is near enough to zero for the method's error to change the type", "first_layer": {"material": "Si0.5625Ge0.4375", "cell": "one special quasirandom structure of 32 atoms", "unstrained_a_by_Vegards_law_A": 5.527, "mean_strain_in_plane_percent": -1.72, "strain_along_growth_axis_percent": 0.63, "mean_tensile_stress_in_plane_GPa": -3.4, "mean_bond_lengths_A": {"Ge–Ge": 2.417, "Si–Ge": 2.374, "Si–Si": 2.339}, "band_gap_eV": {"HSE06": 0.79, "HSE06 with spin–orbit coupling": 0.752}, "HSE06_valleys_above_conduction_edge_eV": {"Δ": [0.18, 0.18, 0.0], "X": [0.3, 0.3, 0.03], "L": [0.94, 0.94, 0.64, 0.63], "Γ": [1.94]}, "splitting_of_top_two_valence_bands_from_its_parents_under_this_strain_eV": 0.087, "small_cells_own_highest_level_above_the_valence_edge_eV": -0.016, "structure_before_relaxing": {"cell_A": [[7.682, 0.0, 0.0], [0.0, 10.864, 0.0], [0.0, 0.0, 7.898]], "symbols": ["Si", "Si", "Ge", "Si", "Si", "Si", "Si", "Si", "Si", "Si", "Ge", "Si", "Si", "Ge", "Si", "Ge", "Ge", "Si", "Si", "Si", "Ge", "Ge", "Si", "Ge", "Ge", "Ge", "Si", "Ge", "Ge", "Ge", "Si", "Ge"], "positions_A": [[0.0, 0.0, 0.987], [0.0, 1.358, 2.962], [1.92, 2.716, 2.962], [1.92, 4.074, 0.987], [0.0, 0.0, 4.936], [0.0, 1.358, 6.911], [1.92, 2.716, 6.911], [1.92, 4.074, 4.936], [0.0, 5.432, 0.987], [0.0, 6.79, 2.962], [1.92, 8.148, 2.962], [1.92, 9.506, 0.987], [0.0, 5.432, 4.936], [0.0, 6.79, 6.911], [1.92, 8.148, 6.911], [1.92, 9.506, 4.936], [3.841, 0.0, 0.987], [3.841, 1.358, 2.962], [5.762, 2.716, 2.962], [5.762, 4.074, 0.987], [3.841, 0.0, 4.936], [3.841, 1.358, 6.911], [5.762, 2.716, 6.911], [5.762, 4.074, 4.936], [3.841, 5.432, 0.987], [3.841, 6.79, 2.962], [5.762, 8.148, 2.962], [5.762, 9.506, 0.987], [3.841, 5.432, 4.936], [3.841, 6.79, 6.911], [5.762, 8.148, 6.911], [5.762, 9.506, 4.936]]}, "structure_after_relaxing": {"cell_A": [[7.682, 0.0, 0.0], [0.0, 10.864, 0.0], [0.0, 0.0, 7.865]], "symbols": ["Si", "Si", "Ge", "Si", "Si", "Si", "Si", "Si", "Si", "Si", "Ge", "Si", "Si", "Ge", "Si", "Ge", "Ge", "Si", "Si", "Si", "Ge", "Ge", "Si", "Ge", "Ge", "Ge", "Si", "Ge", "Ge", "Ge", "Si", "Ge"], "positions_A": [[0.02, 0.034, 0.977], [-0.015, 1.329, 2.942], [1.907, 2.727, 2.95], [1.884, 4.061, 0.966], [-0.008, 0.059, 4.921], [0.002, 1.354, 6.888], [1.876, 2.75, 6.883], [1.884, 4.062, 4.934], [-0.007, 5.415, 1.004], [-0.017, 6.738, 2.944], [1.874, 8.16, 2.919], [1.885, 9.516, 0.964], [0.02, 5.441, 4.896], [0.003, 6.763, 6.89], [1.903, 8.182, 6.91], [1.884, 9.515, 4.935], [3.822, 0.008, 1.004], [3.858, 1.38, 2.941], [5.777, 2.697, 2.921], [5.798, 4.035, 0.986], [3.85, 0.035, 4.893], [3.839, 1.409, 6.889], [5.804, 2.726, 6.91], [5.799, 4.032, 4.912], [3.847, 5.388, 0.976], [3.856, 6.791, 2.943], [5.803, 8.128, 2.949], [5.801, 9.484, 0.987], [3.82, 5.415, 4.925], [3.838, 6.821, 6.891], [5.778, 8.156, 6.883], [5.801, 9.484, 4.913]]}}, "second_layer": {"material": "Si", "cell": "four atoms", "unstrained_a_by_Vegards_law_A": 5.432, "mean_strain_in_plane_percent": 0.0, "strain_along_growth_axis_percent": -0.0, "mean_tensile_stress_in_plane_GPa": 0.0, "mean_bond_lengths_A": {"Si–Si": 2.352}, "band_gap_eV": {"HSE06": 1.138, "HSE06 with spin–orbit coupling": 1.123}, "HSE06_valleys_above_conduction_edge_eV": {"Δ": [-0.0, -0.0, 0.0], "X": [0.15, 0.15, 0.15], "L": [1.1, 1.1, 1.1, 1.1], "Γ": [2.18]}, "r2SCAN_splitting_of_top_two_valence_bands_eV": 0.0, "structure_before_relaxing": {"cell_A": [[3.841, 0.0, 0.0], [0.0, 5.432, 0.0], [0.0, 0.0, 3.841]], "symbols": ["Si", "Si", "Si", "Si"], "positions_A": [[0.0, 0.0, 0.96], [0.0, 1.358, 2.881], [1.92, 2.716, 2.881], [1.92, 4.074, 0.96]]}, "structure_after_relaxing": {"cell_A": [[3.841, 0.0, 0.0], [0.0, 5.432, 0.0], [0.0, 0.0, 3.841]], "symbols": ["Si", "Si", "Si", "Si"], "positions_A": [[0.0, 0.0, 0.96], [0.0, 1.358, 2.881], [1.92, 2.716, 2.881], [1.92, 4.074, 0.96]]}}, "superlattice_before_relaxing": {"cell_A": [[7.682, 0.0, 0.0], [0.0, 10.864, 0.0], [0.0, 0.0, 31.095]], "symbols": ["Si", "Si", "Ge", "Si", "Si", "Si", "Si", "Si", "Si", "Si", "Ge", "Si", "Si", "Ge", "Si", "Ge", "Ge", "Si", "Si", "Si", "Ge", "Ge", "Si", "Ge", "Ge", "Ge", "Si", "Ge", "Ge", "Ge", "Si", "Ge", "Si", "Si", "Ge", "Si", "Si", "Si", "Si", "Si", "Si", "Si", "Ge", "Si", "Si", "Ge", "Si", "Ge", "Ge", "Si", "Si", "Si", "Ge", "Ge", "Si", "Ge", "Ge", "Ge", "Si", "Ge", "Ge", "Ge", "Si", "Ge", "Si", "Si", "Si", "Si", "Si", "Si", "Si", "Si", "Si", "Si", "Si", "Si", "Si", "Si", "Si", "Si", "Si", "Si", "Si", "Si", "Si", "Si", "Si", "Si", "Si", "Si", "Si", "Si", "Si", "Si", "Si", "Si", "Si", "Si", "Si", "Si", "Si", "Si", "Si", "Si", "Si", "Si", "Si", "Si", "Si", "Si", "Si", "Si", "Si", "Si", "Si", "Si", "Si", "Si", "Si", "Si", "Si", "Si", "Si", "Si", "Si", "Si", "Si", "Si"], "positions_A": [[0.02, 0.034, 0.977], [7.667, 1.329, 2.942], [1.907, 2.727, 2.95], [1.884, 4.061, 0.966], [7.674, 0.059, 4.921], [0.002, 1.354, 6.888], [1.876, 2.75, 6.883], [1.884, 4.062, 4.934], [7.675, 5.415, 1.004], [7.665, 6.738, 2.944], [1.874, 8.16, 2.919], [1.885, 9.516, 0.964], [0.02, 5.441, 4.896], [0.003, 6.763, 6.89], [1.903, 8.182, 6.91], [1.884, 9.515, 4.935], [3.822, 0.008, 1.004], [3.858, 1.38, 2.941], [5.777, 2.697, 2.921], [5.798, 4.035, 0.986], [3.85, 0.035, 4.893], [3.839, 1.409, 6.889], [5.804, 2.726, 6.91], [5.799, 4.032, 4.912], [3.847, 5.388, 0.976], [3.856, 6.791, 2.943], [5.803, 8.128, 2.949], [5.801, 9.484, 0.987], [3.82, 5.415, 4.925], [3.838, 6.821, 6.891], [5.778, 8.156, 6.883], [5.801, 9.484, 4.913], [0.02, 0.034, 8.842], [7.667, 1.329, 10.808], [1.907, 2.727, 10.815], [1.884, 4.061, 8.832], [7.674, 0.059, 12.786], [0.002, 1.354, 14.754], [1.876, 2.75, 14.748], [1.884, 4.062, 12.799], [7.675, 5.415, 8.87], [7.665, 6.738, 10.809], [1.874, 8.16, 10.785], [1.885, 9.516, 8.829], [0.02, 5.441, 12.761], [0.003, 6.763, 14.755], [1.903, 8.182, 14.775], [1.884, 9.515, 12.8], [3.822, 0.008, 8.869], [3.858, 1.38, 10.806], [5.777, 2.697, 10.786], [5.798, 4.035, 8.852], [3.85, 0.035, 12.758], [3.839, 1.409, 14.754], [5.804, 2.726, 14.775], [5.799, 4.032, 12.778], [3.847, 5.388, 8.841], [3.856, 6.791, 10.808], [5.803, 8.128, 10.815], [5.801, 9.484, 8.852], [3.82, 5.415, 12.791], [3.838, 6.821, 14.757], [5.778, 8.156, 14.748], [5.801, 9.484, 12.778], [0.0, 0.0, 16.691], [0.0, 1.358, 18.611], [1.92, 2.716, 18.611], [1.92, 4.074, 16.691], [0.0, 0.0, 20.532], [0.0, 1.358, 22.452], [1.92, 2.716, 22.452], [1.92, 4.074, 20.532], [0.0, 0.0, 24.373], [0.0, 1.358, 26.293], [1.92, 2.716, 26.293], [1.92, 4.074, 24.373], [0.0, 0.0, 28.214], [0.0, 1.358, 30.134], [1.92, 2.716, 30.134], [1.92, 4.074, 28.214], [0.0, 5.432, 16.691], [0.0, 6.79, 18.611], [1.92, 8.148, 18.611], [1.92, 9.506, 16.691], [0.0, 5.432, 20.532], [0.0, 6.79, 22.452], [1.92, 8.148, 22.452], [1.92, 9.506, 20.532], [0.0, 5.432, 24.373], [0.0, 6.79, 26.293], [1.92, 8.148, 26.293], [1.92, 9.506, 24.373], [0.0, 5.432, 28.214], [0.0, 6.79, 30.134], [1.92, 8.148, 30.134], [1.92, 9.506, 28.214], [3.841, 0.0, 16.691], [3.841, 1.358, 18.611], [5.762, 2.716, 18.611], [5.762, 4.074, 16.691], [3.841, 0.0, 20.532], [3.841, 1.358, 22.452], [5.762, 2.716, 22.452], [5.762, 4.074, 20.532], [3.841, 0.0, 24.373], [3.841, 1.358, 26.293], [5.762, 2.716, 26.293], [5.762, 4.074, 24.373], [3.841, 0.0, 28.214], [3.841, 1.358, 30.134], [5.762, 2.716, 30.134], [5.762, 4.074, 28.214], [3.841, 5.432, 16.691], [3.841, 6.79, 18.611], [5.762, 8.148, 18.611], [5.762, 9.506, 16.691], [3.841, 5.432, 20.532], [3.841, 6.79, 22.452], [5.762, 8.148, 22.452], [5.762, 9.506, 20.532], [3.841, 5.432, 24.373], [3.841, 6.79, 26.293], [5.762, 8.148, 26.293], [5.762, 9.506, 24.373], [3.841, 5.432, 28.214], [3.841, 6.79, 30.134], [5.762, 8.148, 30.134], [5.762, 9.506, 28.214]]}, "superlattice_after_relaxing": {"cell_A": [[7.682, 0.0, 0.0], [0.0, 10.864, 0.0], [0.0, 0.0, 31.095]], "symbols": ["Si", "Si", "Ge", "Si", "Si", "Si", "Si", "Si", "Si", "Si", "Ge", "Si", "Si", "Ge", "Si", "Ge", "Ge", "Si", "Si", "Si", "Ge", "Ge", "Si", "Ge", "Ge", "Ge", "Si", "Ge", "Ge", "Ge", "Si", "Ge", "Si", "Si", "Ge", "Si", "Si", "Si", "Si", "Si", "Si", "Si", "Ge", "Si", "Si", "Ge", "Si", "Ge", "Ge", "Si", "Si", "Si", "Ge", "Ge", "Si", "Ge", "Ge", "Ge", "Si", "Ge", "Ge", "Ge", "Si", "Ge", "Si", "Si", "Si", "Si", "Si", "Si", "Si", "Si", "Si", "Si", "Si", "Si", "Si", "Si", "Si", "Si", "Si", "Si", "Si", "Si", "Si", "Si", "Si", "Si", "Si", "Si", "Si", "Si", "Si", "Si", "Si", "Si", "Si", "Si", "Si", "Si", "Si", "Si", "Si", "Si", "Si", "Si", "Si", "Si", "Si", "Si", "Si", "Si", "Si", "Si", "Si", "Si", "Si", "Si", "Si", "Si", "Si", "Si", "Si", "Si", "Si", "Si", "Si", "Si"], "positions_A": [[0.018, 0.026, 0.982], [7.667, 1.329, 2.941], [1.905, 2.734, 2.946], [1.89, 4.065, 0.959], [7.674, 0.065, 4.922], [0.002, 1.356, 6.89], [1.875, 2.752, 6.883], [1.883, 4.061, 4.933], [7.673, 5.426, 0.974], [7.666, 6.733, 2.931], [1.873, 8.163, 2.913], [1.891, 9.51, 0.951], [0.021, 5.443, 4.889], [0.003, 6.765, 6.885], [1.903, 8.185, 6.907], [1.882, 9.518, 4.931], [3.824, 0.02, 0.978], [3.858, 1.384, 2.926], [5.779, 2.702, 2.914], [5.792, 4.033, 0.974], [3.851, 0.038, 4.882], [3.839, 1.41, 6.885], [5.805, 2.728, 6.907], [5.801, 4.033, 4.908], [3.849, 5.406, 0.94], [3.856, 6.792, 2.928], [5.805, 8.128, 2.948], [5.796, 9.474, 0.981], [3.819, 5.415, 4.915], [3.838, 6.822, 6.887], [5.779, 8.159, 6.883], [5.803, 9.486, 4.91], [0.021, 0.036, 8.841], [7.667, 1.33, 10.805], [1.905, 2.732, 10.817], [1.884, 4.062, 8.831], [7.671, 0.066, 12.785], [-0.0, 1.359, 14.753], [1.884, 2.748, 14.753], [1.884, 4.062, 12.805], [7.675, 5.417, 8.865], [7.665, 6.735, 10.807], [1.872, 8.162, 10.786], [1.884, 9.516, 8.829], [0.017, 5.444, 12.764], [0.002, 6.778, 14.753], [1.911, 8.184, 14.777], [1.883, 9.519, 12.803], [3.821, 0.01, 8.87], [3.858, 1.385, 10.807], [5.779, 2.7, 10.782], [5.798, 4.036, 8.848], [3.852, 0.038, 12.76], [3.839, 1.387, 14.778], [5.795, 2.731, 14.779], [5.799, 4.029, 12.776], [3.847, 5.391, 8.843], [3.856, 6.793, 10.817], [5.806, 8.128, 10.819], [5.802, 9.485, 8.855], [3.822, 5.417, 12.806], [3.84, 6.809, 14.792], [5.771, 8.177, 14.776], [5.8, 9.483, 12.785], [0.002, 0.009, 16.685], [-0.001, 1.359, 18.612], [1.921, 2.709, 18.614], [1.914, 4.07, 16.697], [-0.0, -0.004, 20.53], [-0.0, 1.356, 22.452], [1.92, 2.715, 22.452], [1.921, 4.073, 20.532], [-0.0, -0.001, 24.374], [-0.0, 1.357, 26.297], [1.921, 2.712, 26.292], [1.92, 4.072, 24.373], [0.002, -0.005, 28.216], [0.002, 1.354, 30.136], [1.912, 2.718, 30.13], [1.92, 4.073, 28.209], [0.002, 5.421, 16.721], [-0.001, 6.794, 18.622], [1.92, 8.145, 18.617], [1.914, 9.513, 16.704], [-0.001, 5.43, 20.538], [-0.0, 6.787, 22.458], [1.92, 8.145, 22.456], [1.921, 9.504, 20.536], [-0.0, 5.43, 24.378], [-0.0, 6.791, 26.296], [1.921, 8.147, 26.292], [1.92, 9.506, 24.374], [0.003, 5.428, 28.212], [0.001, 6.776, 30.137], [1.912, 8.147, 30.133], [1.92, 9.503, 28.213], [3.838, -0.01, 16.716], [3.841, 1.354, 18.625], [5.76, 2.711, 18.617], [5.767, 4.075, 16.702], [3.841, -0.004, 20.542], [3.841, 1.358, 22.457], [5.762, 2.714, 22.455], [5.761, 4.073, 20.535], [3.841, -0.002, 24.373], [3.841, 1.354, 26.292], [5.761, 2.714, 26.298], [5.762, 4.071, 24.376], [3.84, -0.001, 28.213], [3.84, 1.379, 30.113], [5.771, 2.711, 30.13], [5.763, 4.077, 28.216], [3.839, 5.413, 16.724], [3.841, 6.788, 18.624], [5.761, 8.148, 18.611], [5.767, 9.517, 16.696], [3.841, 5.431, 20.541], [3.841, 6.789, 22.457], [5.762, 8.145, 22.453], [5.761, 9.503, 20.533], [3.841, 5.428, 24.371], [3.841, 6.789, 26.285], [5.761, 8.148, 26.289], [5.762, 9.505, 24.37], [3.838, 5.431, 28.2], [3.839, 6.802, 30.102], [5.769, 8.128, 30.107], [5.763, 9.507, 28.208]]}, "run_times": ["r²SCAN+rVV10 relaxation of a strained layer in VASP, 2 runs (4 to 32 atoms): 40 to 1,035 s each on 16 vCPUs (Intel Xeon).", "r²SCAN and HSE06 levels of a strained layer in VASP, 2 runs (4 to 32 atoms): 31 to 1,593 s each on 16 vCPUs (AMD EPYC, Intel Xeon).", "r²SCAN levels of a strained layer, without and with spin–orbit coupling, in VASP, 2 runs (4 to 32 atoms): 21 to 510 s each on 16 vCPUs (Intel Xeon).", "r²SCAN relaxation of the superlattice in VASP (128 atoms): 741 s on 60 vCPUs (AMD EPYC)."]}